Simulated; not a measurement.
{"property": "core-level binding energies and their shifts (XPS)", "surface": "amorphous Al₂O₃ with 7.2 OH per nm²", "species": "SiH3(NSi2H6) (trisilylamine), adsorbed whole. No atom of it is within bonding distance of the surface, and it has no ordinary hydrogen bond.", "structure_from": "r²SCAN+rVV10 in our DFT code relaxed it, after a search with a learned potential. It's the lowest structure found in which the adsorbate stays whole, and its reactions, which may lead lower, weren't searched for. In that functional it lies at -0.81 eV from the clean slab and the free adsorbate.", "series": ["Core levels after adsorption of the monoaminosilanes on amorphous Al₂O₃ with 7.2 OH per nm², changing the amino group", "Core levels after adsorption of SiH3(NSi2H6) on hydroxylated amorphous oxides, changing the oxide"], "slab": "The slab was cut from a glass that the learned potential PET-MAD-S 1.6 quenched from the melt, and that r²SCAN+rVV10 relaxed to zero stress. Its lower part is held, and carries three split water molecules. That potential placed the water, and annealed the slab, and r²SCAN+rVV10 then chose among several forms. Here its cell has 36 Al, 61 O, 23 H, 3 Si and N in all, on 1.11 nm², which makes 0.90 of the added species per nm². This is one patch of 1.1 nm² of one glass, whose sites differ from each other and from other patches'. The clean face is metastable, as a rearranged form of a slab of 111 atoms lies about 1.0 eV lower in r²SCAN+rVV10.", "definition": "A binding energy is the energy that takes one electron out of that atom's core shell, with the other electrons relaxed and the nuclei held, as in the main line of an X-ray photoelectron spectrum (XPS). It counts from the clean face's vacuum level, with the substrate's own lines held where they are on the clean face, as spectra are aligned in practice. A measured spectrum counts from the sample's Fermi level, and so lies several eV lower, so it's the distances between the lines here, the substrate's included, that compare with one. A shift is this line less the other, so that a positive one is a higher binding energy. Its initial-state part is the change in the depth of the shell's Kohn–Sham level without a hole, and its final-state part is the rest, which is negative where the hole is better screened. Satellites, multiplets and vibrations are left out.", "method": "Plane-wave PAW DFT in VASP 6.6.1, in r²SCAN, HSE06 and PBEsol, all on that one structure, with a cutoff of 450 eV, real-space projectors, Gaussian smearing of 0.05 eV, the Γ point, and the Coulomb kernel cut off across the vacuum. The PAW files are Al_GW, O, H, Si_GW and N_GW. Each energy is the difference of two self-consistent total energies, with and without the hole (ΔSCF). The hole is spherical and has no spin, and the rest of the core is frozen. The runs have no spin. The electron leaves the slab. Our own classical correction turns the thin slab, with a hole in every cell, into a thick solid with one hole. It treats the hole as a charge in a layered dielectric (after Komsa and Pasquarello, Phys. Rev. Lett. 110, 095505, 2013), whose permittivity is the slab's own answer to a field in r²SCAN. With a hole the bands' fillings are held, with few or no empty bands, so VASP's warnings of too few bands and of their order are expected. The energy is minimised until a step gains under 3 meV, or for at most 16 steps (twice, if those still gain over 30), in PBEsol from the ground state's orbitals, and then in each other functional from the last one's. That aims at the state which grows out of the ground state, though where the hole pulls an empty level down, electrons can drift into it. Charges are Bader's, from critic2, and count the hole's own. They're only a rough guide to a shift, since a hole makes its atom's basin swell, and the border between two atoms of one element moves easily. So a species' gain of Bader electrons overstates what the hole draws from the slab, most of all where its atom is bonded to the surface. A bond here is a distance within about 0.4 Å of the sum of two covalent radii.", "scale": "The calculation gives only differences, so each functional is made to match one measured line of each element, which no shift depends on: Si 2p3/2 at 107.1 eV in SiH4 gas (our estimate from the 107.3 eV that Ozaki et al., 2016 give for Si 2p, which we take for the doublet's centre); N 1s at 405.52 eV in NH3 gas (as given by Jana and Herbert, 2023); Al 2p3/2 at 72.7 eV from the Fermi level in aluminium (as given by Preobrajenski et al., 2021), with HSE06 made to match r²SCAN on AlCl3 gas instead; O 1s at 539.9 eV in H2O gas (as given by Ozaki et al., 2016). ", "known_errors": "Our lab check was on OH, water and small molecules on oxides, half of them on TiO₂. r²SCAN missed 14 measured shifts between two lines of one element in one sample by 0.30 eV on average, or 11% of their mean size (HSE06 by 0.31 eV and PBEsol by 0.29 eV), and by 1.1 at most, and had the right sign in 14 of the 14 of 0.2 eV or more. It missed 4 distances between lines of unlike elements by 0.34 eV on average, or 0.16% (HSE06 by 0.26 eV and PBEsol by 0.53 eV), and by 0.5 at most. That met our own marks. It had no case like this one, with such a species on this sort of substrate, so these values' errors may be larger. The scale of Al is set in a metallic crystal, and carries over to other materials less well. On such scales r²SCAN's binding energies of gases were off from measurements by -0.1 to +0.1 eV for Sn, -1.2 to -0.3 eV for Ti, -1.1 to -0.3 eV for Cr, +0.3 to +0.4 eV for Fe and +0.2 to +0.9 eV for Co (at most 0.3%), and no other element was tested. A distance between such a line and another element's has that error too, and shifts between like compounds should be surer. On the molecules by which we chose the PAW files, r²SCAN's shifts differed on average from those of all-electron PySCF, whose whole core relaxes, by 0.18 eV for Si (7%; 6 molecules; 0.11 eV in the final-state part alone), 0.04 eV for N (1%; 8 molecules; 0.02 eV in the final-state part alone), 0.15 eV for Al (6%; 6 molecules; 0.09 eV in the final-state part alone) and 0.03 eV for O (2%; 8 molecules; 0.05 eV in the final-state part alone). In tests on a few insulators and semiconductors, a line moved by 0.03 eV on average and 0.16 at most with the holes twice as far apart, at the same coverage (21 holes, in PBEsol); by 0.03 eV on average and 0.10 at most with a thicker slab (9 holes, in PBEsol); by 0.01 eV on average and 0.08 at most with a finer k-mesh (15 holes, in PBEsol); by 0.03 eV on average and 0.13 at most with a cutoff of 600 eV and exact projectors (9 holes, in r²SCAN). Between our thin slabs of one compound, the distance of the substrate's own lines from each other varies by up to about 0.4 eV (0.7 in SrTiO₃). No shift of a surface species from a free molecule was checked against measurements, and such a one also has the error of the face's vacuum level. The lines are for this coverage, and include the field of the species in the other cells. In three PBEsol tests outside metals, a quarter of the coverage moved a line by 0.14 to 0.37 eV, or 14 to 27% of the species' change to the vacuum level. A line also depends on its structure: bonds 0.02 Å shorter moved one molecule's Hf 4f by 0.22 eV.", "substrate": {"about": "Its own lines are of a hole on one atom near the clean slab's middle, which is only 5 Å under its outermost atoms, moved by their initial-state shifts to the mean of that element's atoms there.", "binding_energy_eV": {"Al 2p3/2": {"r²SCAN": 79.2, "HSE06": 79.16, "PBEsol": 78.93}, "O 1s": {"r²SCAN": 536.03, "HSE06": 535.99, "PBEsol": 536.04}}, "standard_deviation_of_those_atoms'_levels_in_r²SCAN_eV": {"Al": 0.38, "O": 0.44}, "electronic_permittivity_in_the_slab's_middle_in_r²SCAN": 2.8, "change_of_the_vacuum_level_from_the_clean_face's_in_r²SCAN_eV": 0.15}, "lines": [{"line": "Si 2p3/2", "atom": "Si1", "which_is": "Si in SiH3(NSi2H6) (which has no bond to the surface), bonded to 3 H and N", "atoms_like_it_with_itself": 3, "bond_lengths_ang": {"H": [1.48, 1.49, 1.49], "N": [1.73]}, "height_over_the_clean_face's_outermost_heavy_atom_ang": 0.3, "binding_energy_eV": {"r²SCAN": 105.84, "HSE06": 105.86, "PBEsol": 105.71}, "shifts": [{"from": "free SiH3(NSi2H6)'s Si bonded to 3 H and N", "eV": {"r²SCAN": -1.31, "HSE06": -1.29, "PBEsol": -1.39}, "initial-state_part_in_r²SCAN_eV": -0.33, "final-state_part_in_r²SCAN_eV": -0.98}], "in_r²SCAN": {"bader_charge_without_and_with_the_hole_e": [2.76, 2.12], "species'_gain_of_bader_electrons_with_the_hole": 0.1, "range_of_the_like_atoms'_initial-state_shifts_from_this_one_eV": [-0.14, 0.13], "correction_for_the_hole's_images_already_included_eV": 3.03}}, {"line": "N 1s", "atom": "N2", "which_is": "N in SiH3(NSi2H6) (which has no bond to the surface), bonded to 3 Si", "atoms_like_it_with_itself": 1, "bond_lengths_ang": {"Si": [1.73, 1.73, 1.74]}, "height_over_the_clean_face's_outermost_heavy_atom_ang": 0.7, "binding_energy_eV": {"r²SCAN": 402.61, "HSE06": 402.63, "PBEsol": 402.68}, "shifts": [{"from": "free SiH3(NSi2H6)'s N bonded to 3 Si", "eV": {"r²SCAN": -1.26, "HSE06": -1.24, "PBEsol": -1.33}, "initial-state_part_in_r²SCAN_eV": -0.4, "final-state_part_in_r²SCAN_eV": -0.86}], "in_r²SCAN": {"bader_charge_without_and_with_the_hole_e": [-2.3, -1.72], "species'_gain_of_bader_electrons_with_the_hole": 0.09, "correction_for_the_hole's_images_already_included_eV": 3.07}}], "agreement_of_the_functionals": {"shifts_whose_sign_they_agree_on": 2, "shifts_whose_sign_they_disagree_on": 0, "their_mean_span": "0.09 eV, or 7% of the shifts' mean size"}, "structure": {"about": "In Å, with z along the outward normal. The atoms with lines are numbered, and the rest of the species and the slab's nearest atoms follow.", "cell_ang": [[10.363, 0.0, 0.0], [-0.074, 10.699, 0.0], [0.0, 0.0, 24.0]], "atoms": ["Si1 0.00 0.00 0.00", "N2 0.31 1.65 0.42", "H -0.91 -0.69 0.95", "H 1.33 -0.67 0.10", "H -0.44 -0.24 -1.40", "Si 1.93 2.25 0.43", "Si -0.86 2.88 0.82", "H 2.49 2.38 1.81", "H 2.82 1.32 -0.32", "H 2.02 3.59 -0.22", "H -0.02 3.92 1.50", "H -1.48 3.57 -0.34", "H -1.85 2.46 1.83", "H 4.45 0.47 -0.76", "H 11.86 8.68 -1.67", "H -2.93 0.85 0.53", "O -2.52 1.09 -0.30", "H 9.26 1.83 -2.85", "O 8.54 4.09 -3.03", "Al 8.41 -0.22 -3.82", "O 13.08 0.49 -3.05", "O 5.28 0.15 -1.14", "O 10.31 0.01 -4.24", "O 8.30 1.48 -3.14", "O 14.05 3.29 -2.64", "O 10.62 2.32 -2.76", "O 11.49 5.15 -2.66", "O 11.88 8.57 -2.64", "O 10.96 7.20 -0.85", "Al 11.49 1.17 -3.72", "O 7.04 -0.52 -2.62", "H 11.01 6.47 -0.24", "O 6.49 5.32 -1.61", "Al 10.26 3.94 -3.23", "O 8.96 -1.90 -4.01", "Al 13.13 4.72 -3.22", "O 6.29 2.71 -2.20"]}, "run_times": ["the ground state of a slab in VASP, in PBEsol and then r²SCAN and then HSE06, with its answer to a field (124 atoms): 800 s on 16 vCPUs (AMD EPYC).", "a core hole of a slab in VASP, in PBEsol and then r²SCAN and then HSE06, 2 runs (124 atoms): 421 to 553 s each on 16 vCPUs (AMD EPYC, Intel Xeon)."]}